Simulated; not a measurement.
{"formula": "Ba5Al5Si", "space_group": "P-6m2", "property": "surface energy and work function", "of": {"face": "(0 0 0 1)", "terminations": ["half a plane of Ba, with BaAl at 1.38 Å beneath it as cut", "half a plane of Ba, with BaSi at 2.20 Å beneath it as cut"]}, "method": {"name": "r²SCAN on a slab", "program": "dft", "known_error": "In our r²SCAN tests, work functions were 0.2 eV too low on average and up to 0.7 (37 faces of 16 crystals), and five elements' mean surface energies within 21% of measurement; compounds' are untested."}, "notes": ["The surface stress is rough: in our test on one face of a metal, it went from 0.8 to 1.9 N/m with the mesh and the thickness.", "The cut leaves half of one plane on each side, and a face that ends in a whole plane can have very different values.", "The slab's two sides differ, so its energy and stress are their means, and any pair of numbers is in the order of the terminations.", "The slab is bare and stoichiometric. A learned potential (PET-OMat) chose its cut and starting positions, from which r²SCAN relaxed it, with its middle held. A reconstruction may have been missed, and no other thickness was tried."], "structure": {"cell": {"a": 5.987, "c": 11.119}, "sites": [["Ba", "1a", 0, 0, 0], ["Ba", "2h", "1/3", "2/3", 0.3205], ["Ba", "2i", "2/3", "1/3", 0.1975], ["Al", "2g", 0, 0, 0.3231], ["Al", "3k", 0.8226, 0.1774, 0.5], ["Si", "1c", "1/3", "2/3", 0]], "relaxed_in": "r²SCAN", "starting_structure": "a calculated one from the Open Quantum Materials Database", "slab": {"atoms": 22, "thickness_A": 11.1, "surface_cell": {"a": 5.99, "b": 10.37, "gamma": 90.0}}}, "values": {"mean_surface_energy_J_per_m2": 0.5, "work_function_eV": [2.41, 2.07], "mean_tensile_surface_stress_averaged_over_directions_N_per_m": 0.7, "outer_atoms_move_out_from_slab_middle_A": [{"Ba": -0.31}, {"Ba": -0.58}]}, "ground_state": {"method": "r²SCAN", "program": "dft", "energy_above_hull_meV_per_atom": 14, "magnetic_order": "none"}, "notes_on_the_results": {"notes": ["The cut breaks 12.9 Ba–Al (3.59 to 3.73 Å), 11.3 Ba–Ba (3.72 to 4.39 Å) and 8.1 Ba–Si (3.56 to 4.09 Å) bonds per nm², for the two new faces together.", "Another cut of this face gives 0.48 J/m², as the mean of its two sides."]}, "run_times": {"this_property": ["The learned potential PET-OMat, first guess at the structure, which DFT may not use (11 atoms): 7 s on 4 vCPUs (Intel Xeon).", "The learned potential PET-OMat, screening and relaxations of candidate slabs, 3 runs (at most 112 atoms): from 70 s (1 face) to 4.1 min (12 faces) on 16 vCPUs, summing to 6.5 min.", "r²SCAN relaxation in a fixed cell, 6 runs (cell with vacuum): from 12 s (11 atoms, 49 k-points, 5 steps) to 2.5 min (33 atoms, 21 k-points, 6 steps) on 16 vCPUs, summing to 7.3 min.", "r²SCAN single point, 2 runs (11 atoms): 28 s (600 k-points) and 54 s (100 k-points, cell with vacuum) on 4 vCPUs (Intel Xeon).", "r²SCAN single point, 8 runs: from 20 s (11 atoms, 650 k-points) to 80 s (33 atoms, 50 k-points, cell with vacuum) on 16 vCPUs, summing to 5.6 min.", "Together these used 5.3 vCPU-hours.", "These runs were for 6 cuts of its faces together."]}}